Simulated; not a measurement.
{"formula": "C13H14Co", "space_group": "Pc", "property": "band gap", "method": {"name": "HSE06, without phonons or spin–orbit coupling", "program": "dft", "known_error": "In our tests on 44 magnetic insulators of 3d metals, HSE06 missed the measured gap, mostly an edge of absorption, by 0.7 eV on average, and was usually too wide."}, "notes": ["Whether the gap is direct is judged in the zone of the magnetic cell, which is twice as large as the crystal's primitive cell and folds its bands.", "HSE06 can open a false gap in a magnetic chalcogenide, pnictide or intermetallic compound of V, Cr, Fe, Co or Ni that is really a metal, or make a real gap far too wide: in one of our tests three times the measured one.", "The remaining notes are on the crystal's structure and ground state.", "r²SCAN+rVV10 can choose the wrong magnetic order, or give one to a crystal that really has none."], "structure": {"cell": {"a": 6.131, "b": 7.153, "c": 11.11, "beta": 111.01}, "sites": [["Co", "2a", 0.0002, 0.1213, 0.0001], ["C", "2a", 0.0398, 0.3614, 0.8986], ["C", "2a", 0.0448, 0.1566, 0.456], ["C", "2a", 0.0901, 0.3951, 0.0331], ["C", "2a", 0.0921, 0.0563, 0.6612], ["C", "2a", 0.2665, 0.0709, 0.5072], ["C", "2a", 0.29, 0.0055, 0.1307], ["C", "2a", 0.3198, 0.4524, 0.1311], ["C", "2a", 0.4157, 0.3186, 0.2463], ["C", "2a", 0.4869, 0.125, 0.2132], ["C", "2a", 0.7077, 0.2962, 0.944], ["C", "2a", 0.8099, 0.2905, 0.8456], ["C", "2a", 0.8773, 0.3665, 0.0577], ["C", "2a", 0.938, 0.1499, 0.5522], ["H", "2a", 0.0603, 0.0254, 0.7487], ["H", "2a", 0.1629, 0.3728, 0.8496], ["H", "2a", 0.286, 0.3023, 0.2924], ["H", "2a", 0.2998, 0.4087, 0.6677], ["H", "2a", 0.3891, 0.0499, 0.4587], ["H", "2a", 0.4477, 0.4681, 0.0838], ["H", "2a", 0.5685, 0.3838, 0.3183], ["H", "2a", 0.5792, 0.0518, 0.3039], ["H", "2a", 0.5316, 0.2541, 0.9315], ["H", "2a", 0.6141, 0.1408, 0.1653], ["H", "2a", 0.7215, 0.2449, 0.7473], ["H", "2a", 0.7701, 0.2093, 0.5418], ["H", "2a", 0.8584, 0.3856, 0.1501], ["H", "2a", 0.9694, 0.2229, 0.3628]], "relaxed_in": "r²SCAN+rVV10", "starting_structure": "a measured one from the Crystallography Open Database"}, "values": {"band_gap_eV": 2.36, "gap_type": "direct", "least_direct_gap_eV": 2.36, "sizes_of_the_largest_moments_within_atomic_spheres_μB": {"Co": 0.91}}, "ground_state": {"method": "r²SCAN+rVV10", "program": "dft", "energy_above_hull_meV_per_atom": 168, "band_gap_eV": 0.85, "magnetic_order": "antiferromagnetic"}, "notes_on_the_results": {"notes": ["The remaining notes are on the crystal's structure and ground state.", "Its volume ends 6% smaller than in the measured structure from which it began. The calculation leaves out thermal and zero-point expansion."]}, "run_times": {"this_property": ["HSE06 single point with band energies (112 atoms, 12 k-points, bands at 3 k-points, spin-polarised): 2.4 min on 32 vCPUs (Intel Xeon)."]}}